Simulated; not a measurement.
{"formula": "MgPd2Sn", "space_group": "Fm-3m", "property": "Mössbauer parameters", "of": {"nucleus": "119Sn"}, "method": {"name": "r²SCAN", "program": "dft", "known_error": "In our tests its isomer shifts missed 27 measured ones by 0.12 mm/s on average, and its splittings were typically a quarter off, and too large for tin(II)."}, "notes": ["The parameters are for atoms at rest. Velocities are for the γ ray of 23.87 keV.", "The isomer shift is against CaSnO₃ or SnO₂, from the density at the nucleus by a straight line that is fitted to the measured shifts of 27 sites. How well it ranks similar crystals hasn't been tested.", "The values leave out spin–orbit coupling."], "values": {"sites": {"Sn": {"isomer_shift_mm_per_s": 1.41, "quadrupole_splitting_mm_per_s": 0}}}, "structure": {"cell": {"a": 6.44}, "sites": [["Mg", "4a", 0, 0, 0], ["Pd", "8c", 0.25, 0.25, 0.25], ["Sn", "4b", 0.5, 0.5, 0.5]], "relaxed_in": "r²SCAN", "starting_structure": "a calculated one from the Open Quantum Materials Database"}, "ground_state": {"method": "r²SCAN", "program": "dft", "energy_above_hull_meV_per_atom": 0, "magnetic_order": "none"}, "notes_on_the_results": {"notes": ["By Löwdin's projections, Sn's valence shell holds 1.42 s and 3.25 p electrons. These counts move charge from anions to cations, so they compare only between sites with like neighbours, and to about 0.03 electron. In a few test crystals an s electron was worth about +3.6 mm/s of shift, and a p electron −0.4."]}, "run_times": {"this_property": ["r²SCAN single point with electric field gradients, 2 runs (4 atoms): 10 s (18×18×18 k-mesh) and 27 s (25×25×25 k-mesh) on 4 vCPUs (AMD EPYC).", "r²SCAN single point (4 atoms, 15×15×15 k-mesh): 10 s on 4 vCPUs (AMD EPYC).", "Together these used 3.1 vCPU-minutes."]}}